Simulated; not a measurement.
{"formula": "TmAc3P2N6", "space_group": "P-3m1", "property": "refractive index and optical absorption", "method": {"name": "r²SCAN by independent particles, moved to HSE06's gap, without excitons, local fields, phonons or spin–orbit coupling", "program": "our DFT code", "known_error": "We have no test with 4f electrons held in the core, and in our tests on 54 other crystals with direct gaps over 1.2 eV, it missed the refractive index measured below the gap by 3% on average."}, "notes": ["The 4f electrons of Tm are held in the core, so every transition from or to them is missing, and the real crystal can absorb light below these onsets.", "The onsets share the error of HSE06's gap. In our tests on six semiconductors with 4f electrons in the core, HSE06's gap was narrower than the measured one, mostly an edge of absorption, by 0.35 eV on average and by up to 0.6.", "The remaining notes are on the crystal's structure and ground state.", "Tm is calculated as trivalent, with its 4f electrons held in the core, so their moment and levels are left out. Its PAW file is pslibrary's, regenerated with an added f projector that was set by agreement with VASP.", "Tm's empty 4f level may really lie below the conduction band, and narrow the gap.", "The gap in r²SCAN is typically 20 to 30% too narrow, by our tests.", "The ground state's values with spin–orbit coupling are our DFT code's without it, plus the changes that VASP finds in r²SCAN, since our DFT code can't add it with our PAW files that hold 4f electrons in the core."], "values": {"refractive_index_at_long_wavelengths": 2.57, "electronic_permittivity": 6.61, "refractive_index_at_589_nm": 2.8, "refractive_index_at_589_nm_by_polarisation": {"across c": 2.79, "along c": 2.82}, "birefringence_at_long_wavelengths": 0.043, "birefringence_at_589_nm": 0.027, "abbe_number": null, "onset_of_direct_absorption_at_1_per_μm_eV": 2.29, "onset_above_band_gap_eV": 0.31, "onset_of_direct_absorption_at_10_per_μm_eV": 2.93, "direct_absorption_at_589_nm_per_μm": 0, "efficiency_of_an_ideal_solar_cell_0.5_μm_thick_by_direct_absorption_percent": 14.1}, "structure": {"cell": {"a": 5.78, "c": 6.762}, "sites": [["Tm", "1a", 0, 0, 0], ["Ac", "1b", 0, 0, 0.5], ["Ac", "2d", "1/3", "2/3", 0.1574], ["P", "2d", "1/3", "2/3", 0.6929], ["N", "6i", 0.1803, 0.8197, 0.7958]], "relaxed_in": "r²SCAN", "starting_structure": "a calculated one from the Alexandria database"}, "ground_state": {"method": "r²SCAN", "program": "our DFT code", "energy_above_hull_meV_per_atom": 0, "magnetic_order_without_4f_moments": "none"}, "notes_on_the_results": {"notes": ["Every transition is moved up by 0.54 eV, which makes the least direct gap 2.20 eV, as in HSE06. The band gap in HSE06 is 1.99 eV, and without phonons nothing is absorbed between the two.", "The transition across r²SCAN's least direct gap, at A, is forbidden or nearly so: its Kane energy 2|p|²/m is under 0.01 eV. The first transition at that point whose mean Kane energy is 1 eV or more lies 1.44 eV higher.", "The polarisations' onsets lie close together: their spread, from where one reaches 1 per μm to where all do, is 0.02 eV.", "Up to 9 eV, the mean ε₂, smoothed by 0.1 eV, has peaks of 3.5 at 3.1 eV, 7.7 at 5.7 eV and 7.1 at 7.5 eV.", "The mean index rises by 0.1903 from 656 to 486 nm, for an Abbe number of 9.5, which doesn't count, since the crystal absorbs at or near those wavelengths.", "Sunlight (AM1.5G) offers 14.9 mA/cm² above the band gap of 1.99 eV, of which a film 500 nm thick on a mirror, with no reflection at its front, absorbs 9.2 by direct transitions. With only the radiative loss of a perfect absorber with that gap, a film's efficiency would be 14.1%."]}, "run_times": {"this_property": ["Our DFT code, HSE06 single point with band energies (12 atoms, 100 k-points, bands at 4 k-points): 13 min on 16 vCPUs (Intel Xeon).", "Our DFT code, r²SCAN single point with independent-particle optics, 2 runs (12 atoms, 100 k-points): 17 s (1 k-point for the optics, 60 empty bands) and 13 min (82 empty bands, k·p interpolation between the k-points) on 4 vCPUs (Intel Xeon).", "Together these used 4.3 vCPU-hours."]}}